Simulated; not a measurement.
{"formula": "Tl2SnS2", "space_group": "P2_1/c", "property": "relaxed structure and formation energy", "method": {"name": "r²SCAN+rVV10", "program": "our DFT code"}, "notes": ["The values with spin–orbit coupling rest on a further run, with no atom moved. All the others leave it out. In our tests on six compounds, our DFT code and VASP differed by 0.01 eV per atom on average in the coupling's effect on the formation energy.", "The hull is built from a list of measured and predicted phases of these elements, in the same method. Most of those were relaxed by a learned potential and then loosely by DFT, which in a few left the potential's cell as it was.", "Without spin–orbit coupling, which lowers free atoms of Tl, Pb, Bi and Po, the cohesive energy is too high.", "A label such as Tl1 counts that element's sites, in the structure's order.", "The formation energy is relative to hcp Tl, grey Sn and orthorhombic S₈.", "Our list of phases has no other structure of this formula, so none was compared.", "Without spin–orbit coupling, a narrow gap in r²SCAN+rVV10 of a compound of Sb, Te, Hg or Tl can be too wide as well as too narrow."], "caution": "Some of these results are doubtful; see the notes after them.", "structure": {"cell": {"a": 10.498, "b": 7.45, "c": 7.58, "beta": 110.71}, "sites": [["Tl", "4e", 0.0427, 0.2243, 0.0903], ["Tl", "4e", 0.3082, 0.5678, 0.9485], ["Sn", "4e", 0.336, 0.099, 0.9891], ["S", "4e", 0.1581, 0.5983, 0.226], ["S", "4e", 0.4918, 0.6544, 0.6767]], "relaxed_in": "r²SCAN+rVV10", "before_relaxation": {"source": "a calculated one from the Alexandria database", "space_group": "P2_1/c", "cell": {"a": 10.646, "b": 7.719, "c": 7.748, "beta": 111.29}, "sites": [["Tl", "4e", 0.0432, 0.2295, 0.0787], ["Tl", "4e", 0.3062, 0.5836, 0.9607], ["Sn", "4e", 0.3391, 0.1086, 0.9795], ["S", "4e", 0.151, 0.5881, 0.2382], ["S", "4e", 0.4871, 0.6349, 0.6854]]}}, "values": {"formation_energy_eV_per_atom": -0.438, "energy_above_hull_meV_per_atom": 28, "cohesive_energy_eV_per_atom": 3.3, "band_gap_eV": 0.54, "gap_is_direct": false, "least_direct_gap_eV": 0.97, "density_g_per_cm3": 7.09, "volume_Å3_per_atom": 27.72, "magnetic_order": "none", "formation_energy_with_spin_orbit_eV_per_atom": -0.386, "band_gap_with_spin_orbit_eV": 0.48, "least_direct_gap_with_spin_orbit_eV": 0.87, "dimensions_of_bonding": 3, "is_polar": false, "nearest_neighbours_Å": {"Sn–S": 2.57, "Tl–S": 2.89}, "neighbours": {"Tl1": "3 S (1 at 2.89, 1 at 3.06 and 1 at 3.07 Å), 2 Sn at 3.55 and 3.71 Å and 1 Tl at 3.60 Å", "Tl2": "5 S at 2.94 to 3.34 Å and 1 Sn at 3.51 Å", "Sn": "4 S (2 at 2.57, 1 at 2.64 and 1 at 3.13 Å), 4 Tl at 3.51 to 3.80 Å and 1 Sn at 3.69 Å", "S1": "1 Sn at 2.64 Å and 5 Tl at 2.89 to 3.10 Å", "S2": "3 Sn (2 at 2.57 and 1 at 3.13 Å, the nearest two 92° apart) and 3 Tl (1 at 2.94, 1 at 3.32 and 1 at 3.34 Å)"}, "lowest_mixture_of_other_formulas": [{"formula": "Tl2Sn2S3", "space_group": "C2/c", "share_of_atoms": 0.7, "formation_energy_eV_per_atom": -0.486, "structure_is_from": "the Materials Project"}, {"formula": "Tl2S", "space_group": "P3", "share_of_atoms": 0.3, "formation_energy_eV_per_atom": -0.418, "structure_is_from": "the Materials Project"}], "energy_above_that_mixture_meV_per_atom": 28}, "notes_on_the_results": {"notes": ["DFT reaches this structure both by itself and after a learned potential has taken the relaxation's first steps. No distortion of lower symmetry was looked for, except any that an order of spins or orbitals brings, so the crystal may be unstable against one.", "With a gap as narrow as this crystal's, r²SCAN+rVV10 can put the wrong valley lowest, as it does in Ge.", "Through its 3 S, Tl1 shares edges with 2 Tl, and corners with 8 Tl (Tl–S–Tl 80 to 167°) and 3 Sn. Through its 5 S, Tl2 shares edges with 4 Tl and 4 Sn, and corners with 6 Tl (Tl–S–Tl 87 to 167°) and 3 Sn. Through its 4 S, Sn shares edges with 4 Tl and 1 Sn, and corners with 6 Tl and 4 Sn (Sn–S–Sn 101 to 162°).", "No moments survive from a start with parallel spins.", "The band gap is indirect, from a point near k = (0.1, 0, −0.51) to a point near k = (0.04, 0, 0.04). The least direct gap lies at a point near k = (0.17, 0, −0.54). Here k is in the reciprocal axes of the conventional cell."], "on_the_method": {"known_error": "On compounds with a large volume per atom in our tests, it missed measured formation enthalpies by 0.06 eV per atom and volumes by 1.7% on average. Its competing phases and elements may have used any of our builds. Put on one zero, their energies agreed within 0.13 meV per atom in nine of ten, but about one magnetic run in fifty ended in another state."}}, "run_times": {"relaxation_and_ground_state": ["The learned potential PET-MAD, first guess at the structure, which DFT may not use (20 atoms): 16 s on 4 vCPUs (Intel Xeon).", "Our DFT code, r²SCAN+rVV10 single point, 2 runs (20 atoms, 3×3×3 k-mesh, spin-polarised): 7 to 16 s each on 16 vCPUs.", "Our DFT code, r²SCAN+rVV10 single point (20 atoms, 24 k-points): 8 s on 4 vCPUs (AMD EPYC).", "Our DFT code, r²SCAN+rVV10 relaxation, 4 runs (20 atoms): from 6 s (3×3×3 k-mesh, 4 steps) to 18 s (3×3×3 k-mesh, 9 steps) on 16 vCPUs, summing to 53 s.", "Our DFT code, r²SCAN+rVV10 single point with band energies, 3 runs (20 atoms, 48 k-points): from 9 s (bands at 33 k-points) to 88 s (bands at 107 k-points) on 16 vCPUs, summing to 1.8 min.", "Our DFT code, r²SCAN+rVV10+SOC single point with band energies (20 atoms, 24 k-points, bands at 15 k-points): 15 s on 16 vCPUs (AMD EPYC).", "Together these used 55 vCPU-minutes."]}}